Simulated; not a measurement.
{"formula": "Ag2Pb2US6", "space_group": "C2/m", "property": "orbital make-up of the electronic states", "method": {"name": "r²SCAN+rVV10, with Löwdin's projections of the states", "program": "our DFT code", "known_error": "In our tests on 61 crystals, our DFT code and VASP agreed within 0.05 eV on a centre and 1 point on a share nine times in ten, but another choice of orbitals often changes a share by 10 to 60% of itself, and typically moves a centre by 0.1 eV, or by 0.3 for an early metal's d and 0.7 for a metal's p."}, "notes": ["Our DFT code projects the states on free atoms' orbitals, made orthogonal by Löwdin's method, and our own script averages over energy, so counts and shares are approximate.", "A shell's centre is the mean energy of the middle 80% of its filled states, over all its element's atoms, and its marks are the means around their 10% and 90% points. Its count includes its share of the bonds, so a formally empty shell has one too.", "Energies are from the valence-band top, and states are counted down to −12 eV, or −17 for Pb 6s, Pb 6p, U 6d and S 3p. A shell may have gaps between its marks, so its centre is a mean and needn't be a level. Weight in a distant band can pull a mark far out, and the centre too.", "In reality the 5f states of U are much changed by spin–orbit coupling and by correlation, which are left out, so their figures are only a rough guide.", "The shares of the highest filled and the lowest empty state are means over any states that are degenerate with them. Those within 0.3 eV can differ, since a flatter band nearby can outweigh that state.", "The rest of the states lies in shells that aren't named, such as most elements' outer s, or in no orbital, as between the atoms. Most metals' empty p shells aren't projected on, so their neighbours' counts and shares take in part of that weight.", "The d shell of U is wide enough to take in part of the neighbours' states, so its weight in the filled states can be too high.", "These states are calculated without spin–orbit coupling, which would split Pb 6p.", "The remaining notes are on the crystal's structure and ground state.", "r²SCAN+rVV10 puts Cu's and Ag's filled d levels too high, so such a compound's gap is typically 0.6 to 1.1 eV too narrow, and can close.", "With spin–orbit coupling a gap in r²SCAN+rVV10 is usually too narrow, so it needn't be nearer the real one than the gap without."], "values": {"filled_shells": {"Ag 4d": {"electrons_per_atom": 9.8, "centre_eV": -3.58, "lower_mark_eV": -4.6, "upper_mark_eV": -1.7}, "Pb 6s": {"electrons_per_atom": 1.9, "centre_eV": -6.78, "lower_mark_eV": -9.6, "upper_mark_eV": -1.2}, "Pb 6p": {"electrons_per_atom": 1.5, "centre_eV": null, "lower_mark_eV": null, "upper_mark_eV": -1.4}, "U 6d": {"electrons_per_atom": 2.9, "centre_eV": null, "lower_mark_eV": null, "upper_mark_eV": -1.5}, "U 5f": {"electrons_per_atom": 2.8, "centre_eV": -1.33, "lower_mark_eV": -2.9, "upper_mark_eV": -0.4}, "S 3p": {"electrons_per_atom": 4.5, "centre_eV": -2.49, "lower_mark_eV": -4.8, "upper_mark_eV": -0.8}}, "shares_within_0.3_eV_of_the_valence_band_top_percent": {"S 3p": 55, "Ag 4d": 17, "U 5f": 16, "Pb 6s": 5, "Pb 6p": 2, "U 6d": 1, "the rest": 4}, "shares_within_0.3_eV_of_the_conduction_band_bottom_percent": {"U 5f": 96, "S 3p": 2, "Pb 6p": 1, "Ag 4d": 1, "the rest": 1}, "shares_of_the_highest_filled_state_percent": {"S 3p": 64, "Ag 4d": 18, "U 5f": 11, "Pb 6s": 2, "Pb 6p": 1, "U 6d": 1, "the rest": 3}, "shares_of_the_lowest_empty_state_percent": {"U 5f": 97, "S 3p": 1, "Pb 6p": 1, "Ag 4d": 1, "the rest": 1}}, "structure": {"cell": {"a": 7.272, "b": 12.449, "c": 6.294, "beta": 103.79}, "sites": [["Ag", "4g", 0, 0.1227, 0], ["Pb", "4h", 0, 0.3276, 0.5], ["U", "2c", 0, 0, 0.5], ["S", "4i", 0.2492, 0, 0.2747], ["S", "8j", 0.2005, 0.1508, 0.736]], "relaxed_in": "r²SCAN+rVV10", "starting_structure": "a calculated one from the Alexandria database"}, "ground_state": {"method": "r²SCAN+rVV10", "program": "our DFT code", "energy_above_hull_meV_per_atom": 37, "magnetic_order": "none"}, "notes_on_the_results": {"notes": ["Part of Pb 6p lies far down, among the s bands, which pull its lower mark down to −12.3 eV, and can pull its centre too, which comes out at −4.39 eV, so neither is given as a value.", "Part of U 6d lies far down, among the s bands, which pull its lower mark down to −12.6 eV, and can pull its centre too, which comes out at −5.08 eV, so neither is given as a value."]}, "run_times": {"this_property": ["Our DFT code, r²SCAN+rVV10 single point with density of states (11 atoms, 5×5×5 k-mesh, 9×9×9 k-mesh for the density of states): 26 s on 16 vCPUs (AMD EPYC)."]}}